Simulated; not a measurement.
{"material": "amorphous SiO₂/largely crystalline HfO₂ with an oxide layer of 50% Sr and 50% V", "family": "dipole layers between amorphous silica and largely crystalline hafnia", "design": {"dopant": "V", "codopant": "Sr", "share": 50}, "added_cations_1e14_per_cm2": {"Sr": 3.63, "V": 3.63}, "method": "Learned potentials made this structure. NEP89 quenched the two films, and PET-MAD relaxed them, and then, with every mass set to 25 u, melted the middle of the stack at 5000 K, held it at 3200 K for 4.5 ps, cooled it to 1400 K in 9 ps and then to 100 K, and relaxed it. r²SCAN at 500 eV (PAW, Γ point, dipole correction) then relaxed it for up to 12 steps, towards 0.12 eV/Å. Atoms tagged 0 stayed where the potentials put them, and those tagged 2 moved as one body. The undoped stacks' and crystalline oxides' values were calculated beforehand in the DFT code, with the same PAW files. A threshold shift is the vacuum step of a blank, which is the same stack with a layer of HfO₂, less this stack's.", "check_against_measurements": "This method missed its check: for six elements, differences between mean shifts were 0.32 V off, where 0.25 was allowed and predicting no change gives 0.44. That supports a large change's direction, and not its size. The other quantities are unchecked. Measured with Sr alone, in other stacks: the most negative of five caps of unknown dose (Kirsch et al., Applied Physics Letters, 2008), whose shifts were 0.25 to 0.6 V in size (Sivasubramani et al., VLSI Symposium 2007). No measured shift was compared for V.", "limits": "There is no silicon channel, gate metal or fixed charge, and the layer was put at the interface by hand. The potentials have no explicit long-range electrostatics. PET-MAD's energies favour large dipoles more than r²SCAN's do, so it probably exaggerates differences between layers. The slab's free faces can set its gap. The melt's height is fixed by an assumed volume for each oxide, which the added thickness mostly repeats.", "note": "This is one small glass. Its step scatters from glass to glass by 0.6 to 1.2 V, depending on the layer, so only the mean of many is a prediction. A state's shares are as the DFT code divides it among the atoms, and another division would give other shares.", "zero_of_the_shifts": "The blank only adds HfO₂ to HfO₂, which should shift nothing, yet its vacuum step lies 0.26 ± 0.05 V from that of the stack with no layer, for an unknown cause. So the zero of these shifts is unsure by about that much, and those from the blank were mostly more negative than the measured ones.", "threshold_shift_of_all_cells_V": {"mean": -0.648, "standard_error": 0.08, "cells": 126, "mean_from_the_stack_with_no_layer": -0.387}, "r2SCAN": {"vacuum_step_hafnia_less_silica_eV": -0.674, "slab_gap_eV": 2.077, "highest_filled_state_shares": {"Si": 0.0, "O": 0.96, "Hf": 0.04, "V": 0.0, "Sr": 0.0}, "lowest_empty_state_shares": {"Si": 0.0, "O": 0.24, "Hf": 0.02, "V": 0.74, "Sr": 0.0}, "threshold_shift_V": -0.953, "largest_force_left_eV_per_angstrom": 0.066, "dopants": {"Sr": {"effective_coordination_number": 5.34, "oxygen_bond_angstrom": 2.569, "share_of_its_oxygens_on_Si": 0.39, "share_of_its_oxygens_on_Hf": 0.57}, "V": {"effective_coordination_number": 3.92, "oxygen_bond_angstrom": 1.729, "share_of_its_oxygens_on_Si": 0.19, "share_of_its_oxygens_on_Hf": 0.62}}, "Si_O_Si_bridges": 45, "oxygens_on_one_Si": 7, "O_O_bonds": 0}, "structure_from_the_learned_potentials": {"cell_angstrom": [10.5, 10.5, 30.0], "elements": "Si Si O O Si O O Si O Si Si Si O O O O Si Si O O O O Si O O O O O Si O Si O O O O O Si O Si O Si O O O O O O O O O Si O Si Si Si Si O Si O O O O O Si Si O O O O O O Si O O O O O O Hf O O O O O Hf O O Hf O Hf O O Hf O O O Hf Hf O Hf Hf O O Hf O O O O Hf Hf O Hf Hf Hf O O O O Hf O O O O O O O Hf O Hf Hf O O Hf O O O O Hf Hf Hf O Hf O O O O V V Sr O O O O O O Sr Sr O O O O V O V Sr O", "tags": "1001111011100101110100101010010110101001110001111110100011100001001110101122122121122222211111211212222112122221212111122211111121222121212111221111111111111111111111", "positions_angstrom": [[7.615, 2.561, 11.604], [10.06, 7.42, 6.54], [2.42, 7.739, 7.679], [3.814, 7.808, 9.85], [0.698, 9.736, 13.763], [0.548, 3.436, 9.686], [6.146, 6.408, 10.15], [6.4, 3.985, 7.087], [4.184, 9.694, 13.359], [2.175, 1.515, 12.263], [6.79, 2.257, 14.625], [7.18, 6.887, 6.234], [9.618, 8.591, 7.592], [3.658, 1.718, 12.897], [2.889, 2.609, 8.603], [0.81, 9.345, 9.973], [0.052, 3.354, 11.223], [7.2, 5.097, 9.769], [6.654, 5.325, 6.144], [8.687, 6.895, 12.45], [2.307, 5.9, 5.883], [6.117, 7.909, 5.503], [5.228, 7.701, 10.685], [0.992, 3.598, 7.077], [4.139, 4.279, 10.206], [8.722, 7.001, 5.674], [10.286, 4.805, 11.854], [6.251, 1.048, 8.65], [8.091, 9.01, 7.957], [5.768, 3.2, 15.458], [3.432, 8.661, 8.529], [2.188, 0.833, 10.809], [1.326, 0.665, 13.344], [0.709, 1.144, 8.524], [7.033, 3.852, 10.823], [4.889, 4.062, 7.656], [9.484, 6.154, 11.336], [2.571, 5.163, 8.357], [4.986, 8.916, 6.128], [2.3, 8.083, 11.932], [1.589, 0.151, 9.461], [10.459, 9.137, 12.428], [0.806, 8.001, 5.636], [0.138, 6.085, 7.301], [6.625, 2.439, 6.506], [8.09, 2.047, 15.577], [5.804, 9.273, 10.555], [0.307, 6.979, 10.796], [9.247, 2.422, 11.393], [8.661, 5.743, 10.004], [3.38, 8.294, 13.2], [2.778, 10.134, 8.522], [0.832, 8.406, 11.276], [1.266, 2.675, 8.412], [3.678, 4.028, 8.723], [6.469, 0.862, 7.026], [4.64, 7.467, 12.22], [4.341, 0.674, 13.991], [7.311, 2.782, 13.176], [7.447, 4.266, 8.286], [7.717, 10.283, 6.97], [4.834, 8.659, 7.735], [3.55, 8.438, 5.442], [6.697, 0.039, 9.929], [1.484, 5.181, 7.131], [7.299, 7.582, 7.72], [1.395, 2.936, 12.103], [7.982, 9.654, 9.436], [7.011, 1.108, 11.117], [5.354, 0.035, 6.101], [6.337, 6.425, 14.243], [2.321, 7.546, 6.064], [7.54, 0.875, 20.917], [8.052, 9.071, 16.38], [3.625, 4.408, 24.507], [6.07, 7.902, 24.555], [2.409, 0.904, 20.981], [6.39, 6.15, 22.743], [7.507, 0.902, 23.023], [8.882, 6.006, 19.104], [3.669, 6.147, 22.547], [3.553, 0.911, 15.364], [1.706, 9.515, 16.699], [8.924, 9.65, 22.546], [7.508, 4.401, 23.029], [8.878, 7.902, 24.504], [3.624, 0.903, 24.498], [2.258, 7.899, 23.024], [6.065, 0.898, 24.548], [10.382, 5.65, 17.586], [10.323, 0.526, 20.875], [3.115, 7.19, 17.842], [8.85, 9.652, 20.43], [7.206, 4.423, 20.851], [8.872, 0.904, 24.499], [2.367, 7.909, 20.875], [2.116, 7.422, 16.22], [10.172, 6.15, 24.132], [10.326, 8.23, 20.924], [2.259, 4.401, 23.029], [4.923, 9.648, 24.126], [6.389, 2.652, 22.74], [1.144, 9.651, 22.745], [6.883, 2.601, 19.943], [1.525, 5.49, 16.315], [6.069, 4.397, 24.558], [9.865, 3.722, 17.002], [8.917, 2.655, 22.546], [4.921, 6.149, 24.134], [2.255, 0.902, 23.027], [3.668, 2.658, 22.548], [6.776, 6.257, 19.856], [7.51, 7.9, 23.028], [3.153, 2.517, 19.873], [1.14, 6.15, 22.738], [6.668, 7.417, 18.058], [4.786, 5.292, 16.27], [7.61, 7.911, 20.865], [10.308, 2.55, 20.604], [8.876, 4.408, 24.504], [3.672, 9.648, 22.542], [1.138, 2.651, 22.737], [1.225, 2.66, 19.342], [2.947, 9.869, 19.069], [0.047, 4.42, 21.205], [8.87, 2.548, 19.201], [10.14, 9.524, 16.875], [5.002, 7.061, 20.133], [10.171, 9.65, 24.134], [10.093, 6.244, 20.697], [0.82, 7.898, 24.554], [0.814, 0.902, 24.556], [4.92, 2.651, 24.133], [10.317, 9.52, 18.865], [0.819, 4.398, 24.555], [5.857, 4.782, 18.618], [3.628, 7.901, 24.497], [1.374, 9.679, 20.321], [10.17, 2.651, 24.131], [3.153, 6.431, 19.738], [5.093, 1.814, 19.969], [3.38, 0.104, 17.292], [6.394, 9.649, 22.735], [8.918, 6.152, 22.546], [0.996, 6.026, 19.159], [9.779, 1.046, 17.199], [6.287, 4.291, 17.014], [8.827, 2.406, 17.231], [5.05, 9.739, 20.482], [6.977, 2.694, 17.79], [7.6, 5.093, 16.605], [4.02, 4.787, 13.682], [5.945, 0.891, 14.213], [5.214, 9.712, 17.213], [10.025, 9.813, 14.827], [2.765, 5.4, 11.56], [3.115, 3.415, 15.805], [3.352, 2.007, 17.862], [7.412, 9.839, 18.88], [1.902, 8.723, 14.22], [3.173, 4.486, 20.282], [6.784, 8.997, 17.56], [3.644, 7.308, 14.593], [4.844, 5.9, 14.64], [7.897, 8.425, 13.9], [0.01, 7.48, 16.706]]}, "structure_after_r2SCAN": {"cell_angstrom": [10.5, 10.5, 30.0], "elements": "Si Si O O Si O O Si O Si Si Si O O O O Si Si O O O O Si O O O O O Si O Si O O O O O Si O Si O Si O O O O O O O O O Si O Si Si Si Si O Si O O O O O Si Si O O O O O O Si O O O O O O Hf O O O O O Hf O O Hf O Hf O O Hf O O O Hf Hf O Hf Hf O O Hf O O O O Hf Hf O Hf Hf Hf O O O O Hf O O O O O O O Hf O Hf Hf O O Hf O O O O Hf Hf Hf O Hf O O O O V V Sr O O O O O O Sr Sr O O O O V O V Sr O", "tags": "1001111011100101110100101010010110101001110001111110100011100001001110101122122121122222211111211212222112122221212111122211111121222121212111221111111111111111111111", "positions_angstrom": [[7.598, 2.556, 11.573], [10.06, 7.42, 6.54], [2.42, 7.739, 7.679], [3.817, 7.781, 9.823], [0.645, 9.771, 13.678], [0.538, 3.45, 9.671], [6.14, 6.405, 10.137], [6.4, 3.985, 7.087], [4.143, 9.716, 13.327], [2.153, 1.529, 12.223], [6.744, 2.289, 14.569], [7.18, 6.887, 6.234], [9.618, 8.591, 7.592], [3.658, 1.723, 12.784], [2.889, 2.609, 8.603], [0.797, 9.29, 9.876], [0.025, 3.356, 11.204], [7.19, 5.096, 9.764], [6.654, 5.325, 6.144], [8.687, 6.922, 12.429], [2.307, 5.9, 5.883], [6.117, 7.909, 5.503], [5.222, 7.696, 10.667], [0.992, 3.598, 7.077], [4.144, 4.282, 10.2], [8.722, 7.001, 5.674], [10.238, 4.793, 11.856], [6.251, 1.048, 8.65], [8.091, 9.01, 7.957], [5.704, 3.242, 15.362], [3.432, 8.661, 8.529], [2.131, 0.8, 10.794], [1.299, 0.704, 13.314], [0.709, 1.144, 8.524], [7.019, 3.844, 10.793], [4.889, 4.062, 7.656], [9.47, 6.153, 11.328], [2.571, 5.163, 8.357], [4.986, 8.916, 6.128], [2.298, 8.101, 11.858], [1.564, 0.126, 9.439], [10.455, 9.184, 12.315], [0.806, 8.001, 5.636], [0.138, 6.085, 7.301], [6.625, 2.439, 6.506], [8.054, 2.103, 15.496], [5.79, 9.27, 10.522], [0.31, 6.946, 10.785], [9.228, 2.411, 11.352], [8.648, 5.748, 9.993], [3.343, 8.319, 13.15], [2.778, 10.134, 8.522], [0.825, 8.396, 11.209], [1.266, 2.675, 8.412], [3.678, 4.028, 8.723], [6.469, 0.862, 7.026], [4.632, 7.494, 12.196], [4.306, 0.712, 13.926], [7.279, 2.806, 13.126], [7.447, 4.266, 8.286], [7.717, 10.283, 6.97], [4.834, 8.659, 7.735], [3.55, 8.438, 5.442], [6.691, 0.036, 9.922], [1.484, 5.181, 7.131], [7.299, 7.582, 7.72], [1.381, 2.952, 12.063], [7.982, 9.652, 9.435], [7.007, 1.093, 11.108], [5.354, 0.035, 6.101], [6.29, 6.447, 14.188], [2.321, 7.546, 6.064], [7.433, 1.001, 20.764], [7.958, 9.167, 16.254], [3.516, 4.541, 24.366], [5.961, 8.036, 24.414], [2.288, 1.036, 20.838], [6.281, 6.284, 22.602], [7.398, 1.036, 22.882], [8.8, 6.116, 18.985], [3.56, 6.28, 22.406], [3.474, 0.995, 15.259], [1.602, 9.597, 16.574], [8.815, 9.783, 22.405], [7.399, 4.535, 22.888], [8.769, 8.036, 24.363], [3.515, 1.036, 24.357], [2.15, 8.033, 22.884], [5.956, 1.031, 24.407], [10.292, 5.723, 17.478], [10.216, 0.646, 20.719], [3.039, 7.285, 17.717], [8.734, 9.774, 20.294], [7.115, 4.548, 20.726], [8.763, 1.038, 24.358], [2.264, 8.025, 20.742], [2.019, 7.483, 16.117], [10.063, 6.283, 23.991], [10.225, 8.359, 20.825], [2.15, 4.535, 22.888], [4.814, 9.781, 23.986], [6.28, 2.786, 22.6], [1.035, 9.784, 22.604], [6.774, 2.736, 19.796], [1.436, 5.564, 16.2], [5.96, 4.531, 24.418], [9.828, 3.781, 16.899], [8.808, 2.789, 22.406], [4.812, 6.282, 23.994], [2.146, 1.036, 22.886], [3.559, 2.792, 22.407], [6.688, 6.361, 19.721], [7.401, 8.033, 22.888], [3.054, 2.626, 19.748], [1.031, 6.283, 22.597], [6.589, 7.481, 17.903], [4.711, 5.323, 16.192], [7.5, 8.028, 20.719], [10.22, 2.683, 20.496], [8.767, 4.541, 24.364], [3.563, 9.781, 22.401], [1.03, 2.784, 22.596], [1.124, 2.837, 19.223], [2.848, 9.962, 18.951], [-0.04, 4.551, 21.105], [8.777, 2.686, 19.085], [10.047, 9.585, 16.761], [4.916, 7.179, 19.964], [10.062, 9.783, 23.993], [10.013, 6.372, 20.576], [0.711, 8.031, 24.414], [0.706, 1.036, 24.415], [4.812, 2.784, 23.993], [10.202, 9.589, 18.746], [0.71, 4.532, 24.414], [5.794, 4.792, 18.532], [3.519, 8.034, 24.356], [1.259, 9.792, 20.2], [10.061, 2.784, 23.991], [3.063, 6.551, 19.622], [4.995, 1.924, 19.804], [3.279, 0.169, 17.178], [6.286, 9.782, 22.594], [8.809, 6.286, 22.405], [0.912, 6.146, 19.037], [9.715, 1.111, 17.127], [6.215, 4.308, 16.916], [8.774, 2.482, 17.151], [4.96, 9.846, 20.346], [6.896, 2.701, 17.658], [7.534, 5.106, 16.51], [3.966, 4.813, 13.598], [5.908, 0.914, 14.165], [5.105, 9.756, 17.034], [9.942, 9.848, 14.704], [2.728, 5.421, 11.509], [2.956, 3.489, 15.747], [3.221, 2.07, 17.742], [7.262, 9.918, 18.748], [1.836, 8.738, 14.128], [3.11, 4.604, 20.124], [6.678, 9.07, 17.415], [3.587, 7.328, 14.522], [4.794, 5.919, 14.563], [7.795, 8.463, 13.824], [-0.092, 7.55, 16.596]]}, "run_times": ["melt and quench of 2 cells with the learned potential PET-MAD, 64 runs (166 atoms): 2,007 to 5,670 s each on 4 vCPUs (AMD EPYC, Intel Xeon).", "r²SCAN relaxation, 128 runs (166 atoms): 115 to 1,144 s each on 16 vCPUs (AMD EPYC, Intel Xeon).", "HSE06 single point, 4 runs (166 atoms): 723 to 1,045 s each on 16 vCPUs (AMD EPYC, Intel Xeon)."]}